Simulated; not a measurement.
{"formula": "BaTi2F10", "space_group": "C2/c", "property": "point defect", "of": {"defect": "K on Ba's site"}, "method": {"name": "r²SCAN supercell at one k-point, searched from several starting structures in PBEsol, corrected for its size, and set against HSE06's band edges", "program": "VASP 6.6.1, with our DFT code for the band edges and the permittivity, and pydefect 0.10.1 for the correction", "known_error": "Twenty-four acceptors' levels were 0.26 eV from measured ones on average, and mostly too deep; formation energies were 0.5 eV off for Schottky and Frenkel pairs, nearly all in halides, and a like calculation of neutral oxygen vacancies was 0.8 eV off."}, "notes": ["Charges from +1 to −1 were calculated, in a supercell of 78 atoms whose images lie 10.9 Å apart. There, at one mean-value k-point, away from Γ, VASP relaxed eight defect structures with PBEsol, and then, with r²SCAN, the best at each charge that the defect held. A relaxation stops, often at its first step in the second functional, once it is predicted to gain under 4 meV more in the first or 8 meV in the second, and that gain is counted. One that runs out of steps may have up to 50 meV left. The size correction (after Kumagai and Oba) uses a static permittivity of 9.0 to 12.4 by axis.", "Only the nearest neighbours are listed, so longer bonds may be left out.", "The remaining notes are on the crystal's structure and ground state.", "The gap of a halide in r²SCAN is typically 25 to 35% too narrow, by our tests."], "caution": "Some of these results are doubtful; see the notes after them.", "values": {"stable_charges": null, "transition_levels": null, "formation_energy_with_fermi_level_at_valence_band_top_eV": null, "formation_energy_with_fermi_level_in_mid_gap_eV": null}, "structure": {"cell": {"a": 6.016, "b": 14.763, "c": 8.387, "beta": 107.08}, "sites": [["Ba", "4e", 0, 0.0763, 0.25], ["Ti", "8f", 0.1936, 0.343, 0.1061], ["F", "4e", 0, 0.294, 0.25], ["F", "4e", 0, 0.8026, 0.25], ["F", "8f", 0.0814, 0.3607, 0.552], ["F", "8f", 0.1621, 0.208, 0.0757], ["F", "8f", 0.1835, 0.059, 0.9854], ["F", "8f", 0.2258, 0.4294, 0.2674]], "relaxed_in": "r²SCAN", "starting_structure": "a guess, made by putting other elements into another crystal's structure, and relaxing or resizing it with learned potentials"}, "ground_state": {"method": "r²SCAN", "program": "our DFT code", "energy_above_hull_meV_per_atom": 32, "magnetic_order": "none"}, "notes_on_the_results": {"notes": ["The band edges are HSE06's, by our DFT code, 6.2 eV apart. Aligned by the mean electrostatic potential, HSE06's valence-band top lies 1.04 eV below r²SCAN's, and its conduction-band bottom 0.63 eV above r²SCAN's, whose gap is 4.53 eV with the supercell's settings. Unless it is said below, a deep level stays put while those edges move, so its depth changes by that edge's shift.", "The defect's levels aren't settled, since at a charge of +1 a run didn't finish or didn't settle.", "The study goes on without counting those runs of the defect, so none of the numbers below is settled. As the Fermi level rises through the gap, the defect's charge goes from 0 to −1. (0/−1) lies 2.61 eV above the valence-band top and 3.59 eV below the conduction-band bottom: its hole traps itself on a pair of F that were 2.34 Å apart. That comes from the closed shell's own orbital, counted from the band edge, which avoids the self-interaction that spreads such a carrier. This level moves with that edge, so HSE06's shift is no part of its depth. A missing state could only deepen the acceptor level.", "At a charge of −1, it has 11 F at 2.75 to 3.20 Å, where Ba had 11 F at 2.74 to 3.21 Å. At a charge of 0 the defect has the trapped hole. It is shared by two F, which close from 2.34 to 1.91 Å and hold 51% and 45% of its orbital.", "Formation energy, not settled: 0.12 eV with the Fermi level in mid-gap (0.61 eV at the valence-band top and −2.98 eV at the conduction-band bottom), under the conditions of growth that favour the defect most, with chemical potentials, counted from the elements at 0 K, of −5.92 eV for K and −11.49 eV for Ba, in equilibrium with F₂ gas at 1000 K and 1 bar, solid BaTiF₆ from the Materials Project and solid KTiF₅ (structure by analogy). Where the energy is below zero, the defect would form until it had moved the Fermi level. These energies put the crystal 32 meV per atom above its competing phases of other formulas, so it is taken as level with them, which narrows the chemical potentials' range or fixes them.", "At a charge of 0 the defect can capture an electron from the conduction-band bottom, which frees 3.59 eV. Its luminescence isn't settled, since its levels aren't, so these numbers are only for information. The atoms then move, by 4.4 amu^½ Å in mass-weighted distance, and give 2.39 eV to phonons, so the emission peaks at 1.20 eV. Of that relaxation, 0.52 eV is the correction for the cell's size, mostly for the ions' polarisation beyond it. The motion and its forces are only those within the cell. By the forces that set off that motion, the phonons' mean energy is 60 meV, and so the Huang–Rhys factor is 40. That makes the band 0.89 eV wide at half its height in the cold, and 0.98 eV at 300 K. The two states' parabolas cross 0.15 eV up, which is the classical barrier to capture without light. Any error in HSE06's gap passes into these energies.", "At a charge of +1 at least one starting structure didn't settle, or rearranged the whole cell, and is left out."]}, "run_times": {"this_property": ["Our DFT code, r²SCAN single point (26 atoms, 40 k-points): 16 s on 4 vCPUs (Intel Xeon).", "Our DFT code, HSE06 single point with band energies (26 atoms, 20 k-points, bands at 2 k-points): 2.2 min on 16 vCPUs (Intel Xeon).", "Our DFT code, r²SCAN single point with band energies (26 atoms, 60 k-points, bands at 4 k-points): 6 s on 16 vCPUs (AMD EPYC).", "Our DFT code, r²SCAN DFPT Γ-point phonons, permittivity and Born charges with their ground state (26 atoms, 40 k-points, further k-points of its own for the field's response): 66 s on 16 vCPUs (AMD EPYC).", "pydefect, finite-size charge corrections, 16 runs: 1 to 4 s each on 4 vCPUs, summing to 44 s.", "Its runs, timed or not, include those on the perfect crystal, and any on an element, but not those behind its hull of competing phases."]}}